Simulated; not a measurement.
{"formula": "Rb5PdAuO2", "space_group": "P4/mmm", "property": "band gap", "method": {"name": "HSE06, without phonons or spin–orbit coupling, but for the values that name the coupling", "program": "dft", "known_error": "We have no test on such crystals, and in our tests on nine compounds of Pd, Pt or Ir without moments, none an oxide, fluoride or chloride, HSE06 missed the measured gap by 0.3 eV on average, either way."}, "notes": ["The change that spin–orbit coupling makes to the gap is from HSE06 made self-consistent with it."], "values": {"band_gap_eV": 0.66, "gap_type": "indirect", "valence_top_at": "Z", "conduction_bottom_at": "X", "least_direct_gap_eV": 0.75, "least_direct_gap_at": "R", "band_gap_with_spin_orbit_eV": 0.56, "least_direct_gap_with_spin_orbit_eV": 0.66}, "structure": {"cell": {"a": 5.512, "c": 9.385}, "sites": [["Rb", "1a", 0, 0, 0], ["Rb", "4i", 0, 0.5, 0.2861], ["Pd", "1b", 0, 0, 0.5], ["Au", "1c", 0.5, 0.5, 0], ["O", "2g", 0, 0, 0.2821]], "relaxed_in": "r²SCAN+rVV10", "starting_structure": "a calculated one from the Alexandria database"}, "ground_state": {"method": "r²SCAN+rVV10", "program": "dft", "energy_above_hull_meV_per_atom": 57, "band_gap_eV": 0.0, "band_gap_with_spin_orbit_eV": 0.0, "magnetic_order": "none"}, "notes_on_the_results": {"notes": ["The structure was relaxed as a metal's, since r²SCAN+rVV10 leaves it no gap.", "The remaining notes are on the crystal's structure and ground state.", "Spin–orbit coupling takes the ground state's density of states at the Fermi level from 0.43 to 0.25 per eV per atom."]}, "run_times": {"this_property": ["HSE06 single point with band energies, 8 runs (9 atoms): from 9 s (18 k-points, bands at 6 k-points) to 19 s (75 k-points, bands at 7 k-points) on 16 vCPUs (AMD EPYC), summing to 1.8 min.", "HSE06 single point, 3 runs (9 atoms): from 10 s (18 k-points) to 14 s (32 k-points) on 16 vCPUs (AMD EPYC), summing to 38 s.", "r²SCAN+SOC single point with band energies (9 atoms, 100 k-points, with a search for the band edges over many further k-points): 14 s on 16 vCPUs (AMD EPYC).", "HSE06+SOC single point (9 atoms, 32 k-points): 52 s on 16 vCPUs (AMD EPYC).", "HSE06+SOC single point with band energies (9 atoms, 32 k-points, bands at 4 k-points): 93 s on 16 vCPUs (AMD EPYC).", "r²SCAN single point, 3 runs (9 atoms): from 6 s (36 k-points) to 14 s (300 k-points) on 4 vCPUs (AMD EPYC), summing to 28 s.", "r²SCAN single point with band energies (9 atoms, 150 k-points, bands at 97 k-points): 8 s on 16 vCPUs (AMD EPYC).", "Together these used 85 vCPU-minutes."]}}